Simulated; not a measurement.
{"formula": "Ge2As2Se5", "space_group": "P-3m1", "property": "phonon spectrum", "method": {"name": "harmonic phonons by finite displacements in r²SCAN+rVV10", "program": "Our DFT code for the forces and phonopy 4.13 for the interpolation, with our own scripts for the force constants and sums", "known_error": "In our tests of r²SCAN, 11 of 136 crystals with a measured structure had an imaginary mode, and in 7 crystals whose lowest mode was at 20i to 73i cm⁻¹, VASP's lay within 9 cm⁻¹ of it."}, "notes": ["The force constants are from frozen waves at 8 distinct wavevectors, on a superlattice that is at least 15 Å across.", "The LO–TO splitting is from Born charges and ε∞ found by perturbation theory in our DFT code with r²SCAN.", "The zone's boundary is listed only where a wave doubles the cell.", "The dispersion's lines are in the reciprocal axes of the conventional cell, and run from Γ up to the wave that doubles the primitive cell. A point with * is interpolated, which is least sure for the lowest branches, and can make a real mode imaginary. At ζ = 0 the longitudinal modes have their shift for that direction.", "A negative frequency is an imaginary one."], "caution": "Some of these results are doubtful; see the notes after them.", "values": {"has_imaginary_modes": true, "most_imaginary_frequency_cm-1": -78, "most_imaginary_at": "Γ", "highest_frequency_cm-1": 235, "optical_frequencies_at_gamma_cm-1": [-78, -78, 22, 22, 60, 62, 62, 90, 90, 95, 96, 96, 130, 130, 140, 143, 143, 143, 146, 146, 164, 200, 230, 235], "frequencies_at_zone_boundary_cm-1": {"A": [-60, -60, 18, 18, 19, 19, 23, 50, 63, 63, 80, 80, 90, 90, 100, 132, 132, 139, 144, 144, 145, 145, 162, 183, 199, 232, 234], "M": [-55, -36, -29, 44, 75, 77, 81, 86, 92, 92, 93, 100, 100, 109, 114, 116, 120, 128, 136, 137, 143, 148, 152, 160, 167, 208, 208], "L": [-53, -50, 32, 41, 74, 75, 84, 86, 89, 91, 93, 100, 101, 110, 110, 112, 121, 128, 137, 138, 143, 148, 152, 160, 170, 207, 208]}, "dispersion_cm-1": {"(ζ, 0, 0)": {"ζ = 0": [-78, 0, 0, 0, 22, 22, 60, 62, 63, 90, 90, 95, 96, 96, 127, 130, 140, 143, 143, 143, 146, 146, 164, 181, 200, 230, 235], "ζ = 1/4": [-41, -38, 32, 48, 56, 61, 63, 71, 75, 82, 85, 91, 94, 103, 112, 118, 120, 128, 135, 140, 143, 151, 166, 181, 192, 208, 208], "ζ = 1/2": [-55, -36, -29, 44, 75, 77, 81, 86, 92, 92, 93, 100, 100, 109, 114, 116, 120, 128, 136, 137, 143, 148, 152, 160, 167, 208, 208]}, "(ζ, ζ, 0)": {"ζ = 0": [-78, 0, 0, 0, 22, 22, 60, 62, 63, 90, 90, 95, 96, 96, 127, 130, 140, 143, 143, 143, 146, 146, 164, 181, 200, 230, 235], "ζ = 1/3*": [-27, -14, -14, 46, 62, 62, 81, 94, 97, 109, 109, 111, 111, 114, 114, 118, 129, 129, 137, 150, 150, 157, 167, 171, 171, 179, 179], "ζ = 1/2": [-55, -36, -29, 44, 75, 77, 81, 86, 92, 92, 93, 100, 100, 109, 114, 116, 120, 128, 136, 137, 143, 148, 152, 160, 167, 208, 208]}, "(0, 0, ζ)": {"ζ = 0": [-78, -78, 0, 0, 0, 22, 22, 60, 63, 63, 90, 90, 96, 96, 96, 130, 130, 140, 143, 143, 146, 146, 162, 182, 200, 232, 235], "ζ = 1/4*": [-70, -70, 11, 11, 15, 21, 21, 55, 63, 63, 89, 89, 90, 90, 98, 131, 131, 139, 143, 143, 146, 146, 162, 182, 200, 232, 235], "ζ = 1/2": [-60, -60, 18, 18, 19, 19, 23, 50, 63, 63, 80, 80, 90, 90, 100, 132, 132, 139, 144, 144, 145, 145, 162, 183, 199, 232, 234]}}, "density_of_states": {"bin_width_cm-1": 20, "percent_of_modes": [1, 5, 5, 11, 16, 15, 12, 13, 5, 5, 4, 1], "percent_imaginary": 5.0}, "mean_frequency_cm-1": null, "zero_point_energy_meV_per_atom": null, "vibrational_entropy_J_per_K_mol_atoms": null, "isochoric_heat_capacity_J_per_K_mol_atoms": null}, "structure": {"cell": {"a": 3.849, "c": 15.819}, "sites": [["Ge", "2d", "1/3", "2/3", 0.1059], ["As", "2c", 0, 0, 0.3195], ["Se", "1a", 0, 0, 0], ["Se", "2d", "1/3", "2/3", 0.408], ["Se", "2d", "1/3", "2/3", 0.7919]], "relaxed_in": "r²SCAN+rVV10", "starting_structure": "a calculated one from the Alexandria database"}, "ground_state": {"method": "r²SCAN+rVV10", "program": "our DFT code", "energy_above_hull_meV_per_atom": 98, "magnetic_order": "none"}, "notes_on_the_results": {"notes": ["There are imaginary modes at 8 of the 8 wavevectors that were calculated. The lowest calculated mode is 78i cm⁻¹ at Γ. It has 43% of its kinetic energy on Se, 37% on As and 20% on Ge, and moves the atoms mostly perpendicular to c. As moves furthest. So the crystal would distort at 0 K, unless zero-point motion prevents it. Heat can make such a structure stable, which harmonic phonons can't show.", "The optical frequencies at Γ are without the shift of the longitudinal modes, which takes none above the highest.", "The sums over the modes don't count as values, since they need every mode to be real. With every imaginary mode, which is 5.0% of all, taken as a real one of the same size, the sums over the zone give a mean frequency of 109 cm⁻¹, a zero-point energy of 20.3 meV per atom, and at 298 K an entropy of 44.9 and a heat capacity of 24.3 J/(K·mol of atoms).", "The remaining notes are on the crystal's structure and ground state.", "At its size, the gap in r²SCAN+rVV10 is typically 20 to 40% too narrow, by our tests, and can be under half the real one."]}, "run_times": {"this_property": ["Our DFT code, r²SCAN+rVV10 single point (9 atoms, 288 k-points): 11 s on 4 vCPUs (AMD EPYC).", "Our DFT code, r²SCAN+rVV10 single point, 15 runs: from 19 s (9 atoms, 288 k-points) to 60 s (18 atoms, 144 k-points) on 16 vCPUs (AMD EPYC), summing to 7.6 min.", "Our DFT code, r²SCAN+rVV10 single point, 52 runs: from 23 s (18 atoms, 144 k-points) to 3.6 min (36 atoms, 72 k-points) on 16 vCPUs, summing to 67 min.", "Our DFT code, r²SCAN DFPT permittivity and Born charges with their ground state (9 atoms, 225 k-points, 900-point k-mesh for the density and further k-points of its own for the field's response): 1.8 min on 16 vCPUs (AMD EPYC).", "phonopy, phonon spectrum and thermal properties from given force constants (9 atoms): 2 s on 4 vCPUs (Intel Xeon).", "phonopy, phonon density of states from given force constants (9 atoms): 2 s on 4 vCPUs (Intel Xeon).", "phonopy, phonon dispersion from given force constants (9 atoms): 1 s on 4 vCPUs (Intel Xeon).", "Together these used 21 vCPU-hours."]}}